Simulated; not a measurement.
{"formula": "PtP2S6", "space_group": "C2", "property": "point defect", "of": {"defect": "Se on S's site", "site": ["S", "4c", 0.2372, 0.1596, 0.2427]}, "method": {"name": "HSE06 supercell at one k-point, with the atoms held where r²SCAN+rVV10 left them after a search in PBEsol, and corrected for its size", "program": "VASP 6.6.1, with our DFT code for the band gap and the permittivities, and pydefect 0.10.1 for the correction"}, "notes": ["Charges from +2 to −4 were calculated, in a supercell of 54 atoms whose images lie 10.0 Å apart. There, at one mean-value k-point, away from Γ, VASP relaxed 26 defect structures with PBEsol, and then, with r²SCAN+rVV10, the best at each charge that the defect held. A relaxation stops, often at its first step in the second functional, once it is predicted to gain under 4 meV more in the first or 8 meV in the second, and that gain is counted. One that runs out of steps may have up to 50 meV left. The size correction (after Kumagai and Oba) uses a static permittivity of 5.3 to 11.5 by axis. Of three sites it is on the one that is lowest at a charge of 0, by 0.01 and 0.02 eV in PBEsol. Its other charges were started only there, and on another site its levels may differ.", "An electron that might trap itself beside it wasn't sought. Only the nearest neighbours are listed, so longer bonds may be left out.", "The remaining notes are on the crystal's structure and ground state.", "The gap in r²SCAN+rVV10 is typically 20 to 30% too narrow, by our tests."], "caution": "Some of these results are doubtful; see the notes after them.", "values": {"host_band_gap_eV": 1.91, "stable_charges": null, "transition_levels": [{"charges": "0/-2", "above_valence_band_eV": null, "below_conduction_band_eV": null}, {"charges": "-2/-3", "above_valence_band_eV": 1.71, "below_conduction_band_eV": 0.2}]}, "structure": {"cell": {"a": 5.784, "b": 10.016, "c": 6.705, "beta": 106.22}, "sites": [["Pt", "2a", 0, 0, 0], ["P", "4c", 0.0548, 0.6667, 0.1679], ["S", "4c", 0.2378, 0.8411, 0.2447], ["S", "4c", 0.2372, 0.1596, 0.2427], ["S", "4c", 0.2398, -0.0002, 0.7568]], "relaxed_in": "r²SCAN+rVV10", "starting_structure": "a calculated one from the Alexandria database"}, "ground_state": {"method": "r²SCAN+rVV10", "program": "our DFT code", "energy_above_hull_meV_per_atom": 8, "magnetic_order": "none"}, "notes_on_the_results": {"notes": ["VASP then ran HSE06 on six of the defect's structures and on the perfect cell, with the atoms held. Those are the states that were stable in r²SCAN or might become so, and the hybrid hasn't tested any other charge. The valence-band top is the perfect cell's highest level, moved by r²SCAN's step from its k-point to the true top, and the gap of 1.9 eV is HSE06's by our DFT code. These values leave out spin–orbit coupling, which narrows the ground state's gap by 0.06 eV.", "A charge of +1 isn't counted, since its last carriers may belong to the host, and stay near the defect only in so small a cell. But it may be a real state of the defect.", "As the Fermi level rises through the gap, the defect's charge seems to go from +1 to 0, then −2, then −3. (+1/0) isn't settled, and came out 0.07 eV above the valence-band top and 1.84 eV below the conduction-band bottom. (0/−2) isn't settled: at a charge of −1, no state was found that holds its hole, but with a calculated band mass of 1.5 free-electron masses that would be bound too tightly for a hydrogen-like model. Whatever that state's energy, the charges 0 and −2 cross 1.67 eV above the valence-band top and 0.24 eV below the conduction-band bottom. The charge of 0 may not be stable at all, since the state at a charge of −1 may lie lower. (−2/−3) lies 1.71 eV above the valence-band top and 0.20 eV below the conduction-band bottom.", "Counting from the valence-band top, the study from r²SCAN+rVV10's energies, in the same gap, has no level in the gap.", "At a charge of 0, it has 1 P at 2.20 Å and 1 Pt at 2.53 Å, where S had 1 P at 2.04 Å and 1 Pt at 2.42 Å. At a charge of +1, with one unpaired electron and 40% of the atoms' spin on one Se, it has 1 P at 2.24 Å and 1 Pt at 2.52 Å, where S had 1 P at 2.04 Å and 1 Pt at 2.42 Å. At a charge of −2, it has 1 P at 2.21 Å and 1 Pt at 2.58 Å, where S had 1 P at 2.04 Å and 1 Pt at 2.42 Å, and lies 0.3 Å off the site. At a charge of −3, with one unpaired electron and 53% of the atoms' spin on one Pt, it has 1 P at 2.21 Å and 1 Pt at 2.52 Å, where S had 1 P at 2.04 Å and 1 Pt at 2.42 Å.", "That near the conduction-band bottom, and at so high a charge, (−2/−3) may not lie in the gap at all, given the error of the correction for the cell's size."], "on_the_method": {"known_error": "This sort of defect wasn't checked systematically, but donors' levels deeper than 0.1 eV were 0.3 eV from measured ones on average, and anion vacancies' 0.5 eV."}}, "run_times": {"this_property": ["Our DFT code, r²SCAN single point, 2 runs (9 atoms): 7 s (48 k-points) and 19 s (192 k-points) on 4 vCPUs (AMD EPYC).", "Our DFT code, r²SCAN single point with band energies, 3 runs (9 atoms, 48 k-points): from 9 s (bands at 10 k-points) to 23 s (bands at 120 k-points) on 4 vCPUs (AMD EPYC), summing to 44 s.", "Our DFT code, HSE06 single point with band energies (9 atoms, 100 k-points, bands at 8 k-points): 1.9 min on 16 vCPUs (Intel Xeon).", "Our DFT code, r²SCAN single point with band energies (9 atoms, 100 k-points, bands at 4 k-points): 11 s on 4 vCPUs (Intel Xeon).", "Our DFT code, r²SCAN DFPT Γ-point phonons, permittivity and Born charges with their ground state (9 atoms, 108 k-points, further k-points of its own for the field's response): 54 s on 16 vCPUs (Intel Xeon).", "pydefect, finite-size charge corrections, 31 runs: 2 to 4 s each on 4 vCPUs, summing to 84 s.", "Its runs, timed or not, include those on the perfect crystal, and the semilocal search for the defect's structures."]}}